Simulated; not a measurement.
{"formula": "Ag2Ga2SeS3", "space_group": "C2", "property": "point defect", "of": {"defect": "Ga on Ag's site"}, "method": {"name": "r²SCAN supercell at one k-point, searched from several starting structures in PBEsol, corrected for its size, and set against HSE06's band edges", "program": "VASP 6.6.1, with our DFT code for the band edges and the permittivity, and pydefect 0.10.1 for the correction", "known_error": "This sort of defect wasn't checked systematically, but donors' levels deeper than 0.1 eV were 0.4 eV from measured ones on average, and anion vacancies' 0.6 eV; formation energies were 0.5 eV off for Schottky and Frenkel pairs, nearly all in halides, and a like calculation of neutral oxygen vacancies was 0.8 eV off."}, "notes": ["Charges from +2 to 0 were calculated, in a supercell of 48 atoms whose images lie 10.6 Å apart. There, at one mean-value k-point, away from Γ, VASP relaxed nine defect structures with PBEsol, and then, with r²SCAN, the best at each charge that the defect held. A relaxation stops, often at its first step in the second functional, once it is predicted to gain under 4 meV more in the first or 8 meV in the second, and that gain is counted. One that runs out of steps may have up to 50 meV left. The size correction (after Kumagai and Oba) uses a static permittivity of 9.4 to 9.6 by axis.", "The remaining notes are on the crystal's structure and ground state.", "r²SCAN puts Cu's and Ag's filled d levels too high, so such a compound's gap is typically 0.6 to 1.1 eV too narrow, and can close."], "caution": "Some of these results are doubtful; see the notes after them.", "values": {"host_band_gap_eV": 2.03, "stable_charges": null, "transition_levels": [{"charges": "+2/+1", "above_valence_band_eV": null, "below_conduction_band_eV": null}, {"charges": "+1/0", "above_valence_band_eV": null, "below_conduction_band_eV": null}], "formation_energy_with_fermi_level_at_valence_band_top_eV": {"+2": -1.06, "+1": null, "0": 1.48}, "formation_energy_with_fermi_level_in_mid_gap_eV": null, "growth_for_these_energies": {"favours_the_defect": "most", "chemical_potentials_from_elements_at_0_K_eV": {"Ga": -0.6, "Ag": 0.0}, "in_equilibrium_with": ["solid AgGaS₂ from the Materials Project", "solid GaSe from the Materials Project"]}, "opposite_growth": {"chemical_potentials_from_elements_at_0_K_eV": {"Ga": -1.9, "Ag": -0.2}, "in_equilibrium_with": ["solid AgGaS₂ from the Materials Project", "solid AgSe₂ (structure by analogy)", "solid Ag₉GaSe₆ from the Materials Project"], "adds_to_formation_energy_eV": 1.1}, "unpaired_electrons": {"+2": 0, "+1": 1, "0": 0}}, "structure": {"cell": {"a": 11.988, "b": 5.763, "c": 5.877, "beta": 118.54}, "sites": [["Ag", "4c", 0.135, 0, 0.871], ["Ga", "4c", 0.126, 0.4825, 0.3803], ["Se", "2a", 0, 0.7101, 0], ["S", "2b", 0, 0.2732, 0.5], ["S", "4c", 0.249, 0.2322, 0.2919]], "relaxed_in": "r²SCAN", "starting_structure": "a calculated one from the Materials Project"}, "ground_state": {"method": "r²SCAN", "program": "our DFT code", "energy_above_hull_meV_per_atom": 3, "magnetic_order": "none"}, "notes_on_the_results": {"notes": ["Aligned by the mean electrostatic potential, HSE06's valence-band top lies 0.45 eV below r²SCAN's, and its conduction-band bottom 0.22 eV above r²SCAN's, whose gap is 1.36 eV with the supercell's settings. Unless it is said below, a deep level stays put while those edges move, so its depth changes by that edge's shift.", "The charges' crossing (+2/0) lies 1.27 eV above the valence-band top.", "At a charge of +2, it has 3 S at 2.36 Å and 1 Se at 2.44 Å, where Ag had 3 S at 2.55 Å and 1 Se at 2.68 Å. At a charge of 0, it has 3 S at 2.68 to 2.73 Å, 1 Se at 2.96 Å and 1 Ag at 3.16 Å, where Ag had 3 S at 2.55 Å and 1 Se at 2.68 Å, and lies 0.6 Å off the site. At a charge of +1 the defect has the localised electron. 35% of its orbital is on one Ga, with 31% in all on three S and 10% on one Se nearby. The Ga's 3 bonds to S, of 2.36 Å, lengthen by 0.18 Å, and its bond to Se, of 2.44 Å, lengthens by 0.18 Å.", "These energies put the crystal 3 meV per atom above its competing phases of other formulas, which is within the functional's error, so it is taken as level with them, which narrows the chemical potentials' range or fixes them.", "The following capture's numbers are only for information, and aren't settled, since the energy of one of its two charges isn't. At a charge of +1 the defect can capture a hole from the valence-band top, which frees 1.21 eV. The atoms then move, by 3.3 amu^½ Å in mass-weighted distance, and give 0.61 eV to phonons, so the emission peaks at 0.61 eV. Of that relaxation, 0.08 eV is the correction for the cell's size, mostly for the ions' polarisation beyond it. The motion and its forces are only those within the cell. By the forces that set off that motion, the phonons' mean energy is 27 meV, and so the Huang–Rhys factor is 23. That makes the band 0.30 eV wide at half its height in the cold, and 0.43 eV at 300 K. The two states' parabolas cross 0.15 eV up, which is the classical barrier to capture without light. Any error in HSE06's gap passes into these energies.", "No run was made at a negative charge, since the search stops where PBEsol shows no level of the defect's own for more electrons, so such a state isn't ruled out.", "At a charge of +1 the electron is loosely trapped. In our tests such ones came out up to 1.1 eV deeper than in HSE06, so that charge's energy and levels aren't settled. That charge may be the lowest in mid-gap, so the energy there isn't settled.", "These numbers aren't settled, and are only for information. The charges that came out stable are +2, +1 and 0. With the Fermi level at the valence-band top, the formation energy came out at 0.15 eV at a charge of +1. A localised carrier's energy is from an orbital of the distorted cell without it, and moves with its band edge from r²SCAN to HSE06. Counted from the valence-band top, the runs put the level (+2/+1) at 1.21 eV and the level (+1/0) at 1.32 eV. In mid-gap the formation energy came out at 0.97 eV.", "With the Fermi level less than 0.53 eV above the valence-band top its energy is below zero, so it would form until it had pushed the Fermi level back.", "Places off the site weren't searched at a charge of +2, and so small an ion may lie lower at one. Only the nearest neighbours are listed, so longer bonds may be left out."]}, "run_times": {"this_property": ["Our DFT code, r²SCAN single point (8 atoms, 60 k-points): 12 s on 4 vCPUs (AMD EPYC).", "Our DFT code, HSE06 single point with band energies (8 atoms, 100 k-points, bands at 3 k-points): 99 s on 16 vCPUs (AMD EPYC).", "Our DFT code, r²SCAN single point with band energies (8 atoms, 5×5×5 k-mesh, bands at 4 k-points): 16 s on 4 vCPUs (AMD EPYC).", "Our DFT code, r²SCAN DFPT Γ-point phonons, permittivity and Born charges with their ground state (8 atoms, 128 k-points, 726-point k-mesh for the density and further k-points of its own for the field's response): 2.3 min on 16 vCPUs (AMD EPYC).", "pydefect, finite-size charge corrections, 12 runs: 2 to 5 s each on 4 vCPUs, summing to 38 s.", "Its runs, timed or not, include those on the perfect crystal, and any on an element, but not those behind its hull of competing phases."]}}